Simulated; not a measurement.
{"formula": "RbTbSe2", "space_group": "R-3m", "property": "large polarons", "method": {"name": "r²SCAN+rVV10, by Fröhlich's model and Feynman's solution of it, from the band masses, the Born charges and the vibrations at Γ, with the response to a field in r²SCAN", "program": "our DFT code", "known_error": "In our tests on six simple semiconductors and halides, the electrons' coupling lay within 20% of the value that follows from measurements in five (listed by Devreese, arXiv:cond-mat/0004497) and was half of it in CuCl (whose measured phonon we took from memory), and holes, edges of d or f bands and compounds of Pb, Bi or Po weren't tested; none of those tests used our PAW files with 4f in the core."}, "notes": ["Spin–orbit coupling is left out. Where an edge is made of the levels of Se, other than s levels, it can change that carrier's mass severalfold, and the other values change with the mass.", "With 4f held in the core, the band edges are those of the other electrons, and the real crystal may have a 4f level between them.", "Masses are in electron masses, at the polar phonons' energy from each band edge, and α is the Fröhlich coupling. The model leaves out short-range forces, which can trap a carrier whatever its α.", "Here k is in the reciprocal vectors of the cell that is given.", "The remaining notes are on the crystal's structure and ground state.", "Tb is calculated as trivalent, with its 4f electrons held in the core, so their moment and levels are left out. Its PAW file is pslibrary's, regenerated with an added f projector that was set by agreement with VASP.", "The gap in r²SCAN+rVV10 is usually too narrow, but the 4f levels that are left out, above all Pr's and Tb's, can really lie inside a wide gap, and make the real one narrower still."], "values": {"electron_frohlich_coupling": 1.98, "electron_polaron_binding_meV": 48, "electron_polaron_mass_m_e": 0.77, "hole_frohlich_coupling": 2.16, "hole_polaron_binding_meV": 52, "hole_polaron_mass_m_e": 1.0, "mean_longitudinal_polar_phonon_meV": 24}, "structure": {"cell": {"a": 4.207, "c": 23.691}, "sites": [["Rb", "3a", 0, 0, 0], ["Tb", "3b", 0, 0, 0.5], ["Se", "6c", 0, 0, 0.2327]], "relaxed_in": "r²SCAN+rVV10", "starting_structure": "a measured one from the Crystallography Open Database"}, "ground_state": {"method": "r²SCAN+rVV10", "program": "our DFT code", "energy_above_hull_meV_per_atom": 0, "magnetic_order_without_4f_moments": "none"}, "notes_on_the_results": {"notes": ["ε∞ is 5.02 and ε₀ is 11.4, and 1/ε∞ − 1/ε₀, as a mean over directions, is 0.110. The longitudinal polar modes that screen most lie between 20 and 25 meV.", "Electrons, at the zone-boundary point k = (0, 0.5, 1): the conductivity mass is 0.49, and α uses ⟨√m⟩² = 0.56. Summed over the polar modes, α is 1.98, and with a mean phonon of 24 meV the length √(ħ/2mω) is 17.0 Å. The polaron is bound by 47.9 meV, and its mass is 0.77. With the band's anisotropy, the coupling is taken to add to the polaron's mass as α = 2.28 would in a round band. By direction and band, the masses run from about 0.29 to 1.7 or more, so one mass stands for them only roughly.", "Holes, at Γ: the conductivity mass is 0.61, and α uses ⟨√m⟩² = 0.67, over 2 bands. Summed over the polar modes, α is 2.16, and with a mean phonon of 23 meV the length √(ħ/2mω) is 15.6 Å. The polaron is bound by 52.2 meV, and its mass is 1.0. With the band's anisotropy, the coupling is taken to add to the polaron's mass as α = 2.53 would in a round band. The bands' mixing, which is left out, would make the polaron heavier. By direction and band, the masses run from about 0.20 to 2.8 or more, so one mass stands for them only roughly."]}, "run_times": {"this_property": ["Our DFT code, r²SCAN+rVV10 finite-difference Γ-point phonons with their ground state (4 atoms, 196 k-points): 79 s on 16 vCPUs (AMD EPYC).", "Our DFT code, r²SCAN DFPT permittivity and Born charges with their ground state (4 atoms, 196 k-points, 256-point k-mesh for the field's response in a reduced basis, 672-point k-mesh for the sum of the electric susceptibility): 2.4 min on 4 vCPUs (AMD EPYC).", "Our DFT code, r²SCAN+rVV10 single point with band energies, 2 runs (4 atoms, 100 k-points): 7 s (bands at 56 k-points) and 8 s (bands at 98 k-points) on 4 vCPUs (AMD EPYC).", "Together these used 32 vCPU-minutes."]}}